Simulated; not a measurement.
{"formula": "C32H26F10N2O4", "space_group": "P-1", "property": "electric field gradients and quadrupole couplings", "method": {"name": "r²SCAN+rVV10", "program": "dft", "known_error": "In our tests on 74 crystals, 83 quadrupole couplings of various elements lay typically 10% from the measured ones, and within 25% four times in five, though small ones can be far off."}, "notes": ["The gradients are for atoms at rest. Vzz is the tensor's principal value of largest size. A coupling is the size of eQVzz/h, for the isotope's tabulated quadrupole moment Q (Stone, IAEA, INDC(NDS)-0833, 2021). A site's number counts its element's sites in the structure's order.", "Our tests had no ²H, and no ¹⁴N in a molecule. Where water or a CH₃, NH₃ or NH₄ group turns, a measured coupling is an average, and can be far smaller.", "The remaining notes are on the crystal's structure and ground state.", "In a crystal of molecules, the gap in r²SCAN+rVV10 was typically 35 to 45% narrower than by G₀W₀ in our tests."], "caution": "Some of these results are doubtful; see the notes after them.", "values": {"sites": {"C1": {"Vzz_1e21_V_per_m2": 3.21, "asymmetry": 0.3}, "C2": {"Vzz_1e21_V_per_m2": 0.84, "asymmetry": 0.41}, "C3": {"Vzz_1e21_V_per_m2": 2.86, "asymmetry": 0.31}, "C4": {"Vzz_1e21_V_per_m2": 2.15, "asymmetry": 0.28}, "C5": {"Vzz_1e21_V_per_m2": 2.6, "asymmetry": 0.91}, "C6": {"Vzz_1e21_V_per_m2": 3.21, "asymmetry": 0.28}, "C7": {"Vzz_1e21_V_per_m2": 2.96, "asymmetry": 0.3}, "C8": {"Vzz_1e21_V_per_m2": 2.26, "asymmetry": 0.22}, "C9": {"Vzz_1e21_V_per_m2": 0.73, "asymmetry": 0.24}, "C10": {"Vzz_1e21_V_per_m2": 0.76, "asymmetry": 0.34}, "C11": {"Vzz_1e21_V_per_m2": 4.29, "asymmetry": 0.38}, "C12": {"Vzz_1e21_V_per_m2": 4.46, "asymmetry": 0.26}, "C13": {"Vzz_1e21_V_per_m2": 4.35, "asymmetry": 0.38}, "C14": {"Vzz_1e21_V_per_m2": 4.35, "asymmetry": 0.37}, "C15": {"Vzz_1e21_V_per_m2": -2.12, "asymmetry": 0.76}, "C16": {"Vzz_1e21_V_per_m2": 4.48, "asymmetry": 0.33}, "H1": {"Vzz_1e21_V_per_m2": 2.76, "asymmetry": 0.02, "isotope": "2H", "quadrupole_coupling_size_MHz": 0.191, "highest_NQR_line_MHz": 0.144}, "H2": {"Vzz_1e21_V_per_m2": 2.83, "asymmetry": 0.04, "isotope": "2H", "quadrupole_coupling_size_MHz": 0.195, "highest_NQR_line_MHz": 0.149}, "H3": {"Vzz_1e21_V_per_m2": 2.83, "asymmetry": 0.03, "isotope": "2H", "quadrupole_coupling_size_MHz": 0.196, "highest_NQR_line_MHz": 0.148}, "H4": {"Vzz_1e21_V_per_m2": 2.86, "asymmetry": 0.08, "isotope": "2H", "quadrupole_coupling_size_MHz": 0.198, "highest_NQR_line_MHz": 0.152}, "H5": {"Vzz_1e21_V_per_m2": 2.83, "asymmetry": 0.03, "isotope": "2H", "quadrupole_coupling_size_MHz": 0.195, "highest_NQR_line_MHz": 0.148}, "H6": {"Vzz_1e21_V_per_m2": 2.81, "asymmetry": 0.03, "isotope": "2H", "quadrupole_coupling_size_MHz": 0.194, "highest_NQR_line_MHz": 0.147}, "H7": {"Vzz_1e21_V_per_m2": 2.83, "asymmetry": 0.03, "isotope": "2H", "quadrupole_coupling_size_MHz": 0.195, "highest_NQR_line_MHz": 0.148}, "H8": {"Vzz_1e21_V_per_m2": 3.3, "asymmetry": 0.15, "isotope": "2H", "quadrupole_coupling_size_MHz": 0.228, "highest_NQR_line_MHz": 0.18}, "H9": {"Vzz_1e21_V_per_m2": 2.9, "asymmetry": 0.08, "isotope": "2H", "quadrupole_coupling_size_MHz": 0.201, "highest_NQR_line_MHz": 0.155}, "H10": {"Vzz_1e21_V_per_m2": 2.82, "asymmetry": 0.04, "isotope": "2H", "quadrupole_coupling_size_MHz": 0.195, "highest_NQR_line_MHz": 0.148}, "H11": {"Vzz_1e21_V_per_m2": 2.79, "asymmetry": 0.17, "isotope": "2H", "quadrupole_coupling_size_MHz": 0.193, "highest_NQR_line_MHz": 0.153}, "H12": {"Vzz_1e21_V_per_m2": 2.79, "asymmetry": 0.02, "isotope": "2H", "quadrupole_coupling_size_MHz": 0.193, "highest_NQR_line_MHz": 0.146}, "H13": {"Vzz_1e21_V_per_m2": 2.78, "asymmetry": 0.03, "isotope": "2H", "quadrupole_coupling_size_MHz": 0.192, "highest_NQR_line_MHz": 0.145}, "O1": {"Vzz_1e21_V_per_m2": -13.3, "asymmetry": 0.49, "isotope": "17O", "quadrupole_coupling_size_MHz": 8.24, "highest_NQR_line_MHz": 2.37}, "O2": {"Vzz_1e21_V_per_m2": 16.0, "asymmetry": 0.81, "isotope": "17O", "quadrupole_coupling_size_MHz": 9.89, "highest_NQR_line_MHz": 2.7}, "N": {"Vzz_1e21_V_per_m2": -6.59, "asymmetry": 0.32, "Vzz_axis": "at 89° to the line to its nearest atom, an H", "isotope": "14N", "quadrupole_coupling_size_MHz": 3.26, "highest_NQR_line_MHz": 2.71}, "F1": {"Vzz_1e21_V_per_m2": 29.1, "asymmetry": 0.13}, "F2": {"Vzz_1e21_V_per_m2": 29.2, "asymmetry": 0.1}, "F3": {"Vzz_1e21_V_per_m2": 28.9, "asymmetry": 0.12}, "F4": {"Vzz_1e21_V_per_m2": 29.0, "asymmetry": 0.11}, "F5": {"Vzz_1e21_V_per_m2": 28.6, "asymmetry": 0.11}}}, "structure": {"cell": {"a": 6.741, "b": 7.97, "c": 14.79, "alpha": 76.95, "beta": 80.34, "gamma": 67.39}, "sites": [["C", "2i", 0.0195, 0.0368, 0.04], ["C", "2i", 0.0973, 0.1052, 0.744], ["C", "2i", 0.1459, 0.9031, 0.7514], ["C", "2i", 0.169, 0.8272, 0.6724], ["C", "2i", 0.1745, 0.7842, 0.8376], ["C", "2i", 0.2174, 0.6389, 0.678], ["C", "2i", 0.2263, 0.5942, 0.846], ["C", "2i", 0.2445, 0.5256, 0.7653], ["C", "2i", 0.2457, 0.5568, 0.5928], ["C", "2i", 0.2717, 0.4663, 0.9375], ["C", "2i", 0.2777, 0.3613, 0.3419], ["C", "2i", 0.2909, 0.2026, 0.4068], ["C", "2i", 0.2983, 0.3573, 0.2476], ["C", "2i", 0.3287, 0.0401, 0.3764], ["C", "2i", 0.3385, 0.1947, 0.2154], ["C", "2i", 0.354, 0.0369, 0.282], ["H", "2i", 0.0668, 0.8244, 0.2272], ["H", "2i", 0.1141, 0.1704, 0.6715], ["H", "2i", 0.1667, 0.5247, 0.9959], ["H", "2i", 0.1501, 0.9177, 0.6049], ["H", "2i", 0.168, 0.4552, 0.6051], ["H", "2i", 0.2062, 0.1285, 0.7828], ["H", "2i", 0.1801, 0.6615, 0.5331], ["H", "2i", 0.3017, 0.8424, 0.9434], ["H", "2i", 0.2844, 0.3786, 0.7706], ["H", "2i", 0.256, 0.3356, 0.9363], ["H", "2i", 0.3061, 0.11, 0.1072], ["H", "2i", 0.4376, 0.4338, 0.9521], ["H", "2i", 0.4167, 0.4839, 0.5739], ["O", "2i", 0.2055, -0.0032, 0.0596], ["O", "2i", 0.3664, 0.1949, 0.1232], ["N", "2i", 0.1622, 0.8585, 0.9186], ["F", "2i", 0.2384, 0.5192, 0.3706], ["F", "2i", 0.2601, 0.2075, 0.498], ["F", "2i", 0.2773, 0.5128, 0.186], ["F", "2i", 0.3329, 0.8881, 0.4382], ["F", "2i", 0.3906, 0.8783, 0.2539]], "relaxed_in": "r²SCAN+rVV10", "starting_structure": "a measured one from the Crystallography Open Database"}, "ground_state": {"method": "r²SCAN+rVV10", "program": "dft", "energy_above_hull_meV_per_atom": 306, "magnetic_order": "none"}, "notes_on_the_results": {"notes": ["By Löwdin's projections, N's p orbital along the axis of Vzz holds 1.56 electrons, and the two across it 1.25 each on average. These counts move charge from anions to cations, so they compare only between sites with like neighbours, and to about 0.03 electron. In our tests such counts followed large changes of a gradient, but not always those of about 10%.", "Where the asymmetry is near 1, Vzz's sign and axis say little.", "The remaining notes are on the crystal's structure and ground state.", "Its volume ends 7% smaller than in the measured structure from which it began. The calculation leaves out thermal and zero-point expansion."]}, "run_times": {"this_property": ["r²SCAN+rVV10 single point with electric field gradients (74 atoms, 72 k-points): 42 s on 16 vCPUs (Intel Xeon).", "r²SCAN+rVV10 single point (74 atoms, 72 k-points): 1.7 min on 16 vCPUs (Intel Xeon).", "Together these used 38 vCPU-minutes."]}}